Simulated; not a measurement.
{"series": "Sharp joins of Mo and RuAl", "what_changes": "their faces or their orientation, and with those the strains of the match", "about": "These values are gathered from the members' own records, and the series may have further members that aren't given here. A pair of members is compared in the methods that have both. The methods disagree on it if two put it in opposite orders, each by more than any stated margin, and it's otherwise too close to tell if one is within that margin. Signs are counted likewise. A percentage is null where the mean size is within the margin. Agreement between methods doesn't show that they're right.", "quantities": [{"quantity": "the specific resistance at 300 K, in fΩ m²", "methods_and_checks": ["Landauer transmission at zero bias between perfect leads, by plane-wave DFT, with every method on one structure. The value is 1/G − (1/G₁ + 1/G₂)/2, where G₁ and G₂ are the ballistic conductances of the two leads alone. This method missed its lab check. On sharp joins of 27 pairs of elemental metals, the main method differed from the resistances measured in cold, mostly sputtered multilayers by a factor of 1.8 on average, with 16 too high, and several off by over threefold. A magnet counted by a quarter of the sum of its two spins' resistances. Without the 4 pairs that mix most in those samples the mean factor was 1.6. Where two pairs' measurements differ by over 75%, it ordered them rightly 83% of the time. Through a layer of h-BN it was many orders of magnitude under the one measurement, whose transferred sheet may not have been in clean contact. We found no usable measurement for a conducting liner, a residue or a compound's join."], "members": [{"member": "Mo(001) | Al-terminated RuAl(001)", "note": "2:2 cells of Mo:RuAl, with their closest rows 0° apart and strains of up to 2.8%.", "r²SCAN": 3.25, "PBEsol": 3.06, "LAK": 3.57}, {"member": "Mo(001) | Ru-terminated RuAl(001)", "note": "2:2 cells of Mo:RuAl, with their closest rows 0° apart and strains of up to 2.8%.", "r²SCAN": 3.75, "PBEsol": 3.48, "LAK": 4.16}, {"member": "Mo(110) | RuAl(110)", "note": "4:2 cells of Mo:RuAl, with their closest rows 0° apart and strains of up to 2.8%.", "r²SCAN": 2.75, "PBEsol": 2.62, "LAK": 2.98}, {"member": "Mo(110) | RuAl(110), in a second orientation", "note": "11:6 cells of Mo:RuAl, with their closest rows 9° apart and strains of up to 0.6%. Other forms, in r²SCAN: 1.29 (0.03 J/m² higher).", "r²SCAN": 1.18, "PBEsol": 1.15, "LAK": 1.23}], "agreement": {"margin": 0.02, "all methods": {"on_each_member's_sign": {"agree": 4, "disagree": 0}, "on_each_pair's_order": {"agree": 6, "disagree": 0}}, "PBEsol against r²SCAN": {"on_each_member's_sign": {"agree": 4, "disagree": 0}, "on_each_pair's_order": {"agree": 6, "disagree": 0}, "mean_difference": -0.155, "mean_absolute_difference_as_percent_of_the_mean_size": 5.7, "mean_absolute_difference_in_changes_between_members_as_percent_of_their_mean_size": 9.5}, "LAK against r²SCAN": {"on_each_member's_sign": {"agree": 4, "disagree": 0}, "on_each_pair's_order": {"agree": 6, "disagree": 0}, "mean_difference": 0.253, "mean_absolute_difference_as_percent_of_the_mean_size": 9.2, "mean_absolute_difference_in_changes_between_members_as_percent_of_their_mean_size": 14.3}}}, {"quantity": "the work of adhesion (the least, where several interfaces were parted), in J/m²", "methods_and_checks": ["Plane-wave DFT, at 0 K, with the other methods as single points. Works of adhesion missed our lab check, on 12 similar pairs, nearly all with Cu. Clean cells at 0 K differed from the measurements, most of which were made hot, by 99% of their size on average (10 too high)."], "members": [{"member": "Mo(001) | Al-terminated RuAl(001)", "note": "2:2 cells of Mo:RuAl, with their closest rows 0° apart and strains of up to 2.8%.", "r²SCAN": 4.12, "PBEsol": 4.42, "RPBE": 3.64}, {"member": "Mo(001) | Ru-terminated RuAl(001)", "note": "2:2 cells of Mo:RuAl, with their closest rows 0° apart and strains of up to 2.8%.", "r²SCAN": 7.13, "PBEsol": 7.53, "RPBE": 6.2}, {"member": "Mo(110) | RuAl(110)", "note": "4:2 cells of Mo:RuAl, with their closest rows 0° apart and strains of up to 2.8%.", "r²SCAN": 5.54, "PBEsol": 5.69, "RPBE": 4.74}, {"member": "Mo(110) | RuAl(110), in a second orientation", "note": "11:6 cells of Mo:RuAl, with their closest rows 9° apart and strains of up to 0.6%.", "r²SCAN": 4.57, "PBEsol": 4.78, "RPBE": 3.9}], "agreement": {"margin": 0.05, "all methods": {"on_each_member's_sign": {"agree": 4, "disagree": 0}, "on_each_pair's_order": {"agree": 6, "disagree": 0}}, "PBEsol against r²SCAN": {"on_each_member's_sign": {"agree": 4, "disagree": 0}, "on_each_pair's_order": {"agree": 6, "disagree": 0}, "mean_difference": 0.265, "mean_absolute_difference_as_percent_of_the_mean_size": 5.0, "mean_absolute_difference_in_changes_between_members_as_percent_of_their_mean_size": 8.4}, "RPBE against r²SCAN": {"on_each_member's_sign": {"agree": 4, "disagree": 0}, "on_each_pair's_order": {"agree": 6, "disagree": 0}, "mean_difference": -0.72, "mean_absolute_difference_as_percent_of_the_mean_size": 13.5, "mean_absolute_difference_in_changes_between_members_as_percent_of_their_mean_size": 14.8}}}]}